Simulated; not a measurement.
{"formula": "KLi2ScCl6", "space_group": "R3", "property": "orbital make-up of the electronic states", "method": {"name": "r²SCAN, with Löwdin's projections of the states", "program": "our DFT code", "known_error": "In our tests on 61 crystals, our DFT code and VASP agreed within 0.05 eV on a centre and 1 point on a share nine times in ten, but another choice of orbitals often changes a share by 10 to 60% of itself, and typically moves a centre by 0.1 eV, or by 0.3 for an early metal's d and 0.7 for a metal's p."}, "notes": ["Our DFT code projects the states on free atoms' orbitals, made orthogonal by Löwdin's method, and our own script averages over energy, so counts and shares are approximate.", "A shell's centre is the mean energy of the middle 80% of its filled states, over all its element's atoms, and its marks are the means around their 10% and 90% points. Its count includes its share of the bonds, so a formally empty shell has one too.", "Energies are from the valence-band top, and states are counted down to −17 eV. A shell may have gaps between its marks, so its centre is a mean and needn't be a level. Weight in a distant band can pull a mark far out, and the centre too.", "The shares of the highest filled and the lowest empty state are means over any states that are degenerate with them. Those within 0.3 eV can differ, since a flatter band nearby can outweigh that state.", "The rest of the states lies in shells that aren't named, such as most elements' outer s, or in no orbital, as between the atoms. Most metals' empty p shells aren't projected on, so their neighbours' counts and shares take in part of that weight.", "The d shell of Sc is wide enough to take in part of the neighbours' states, so its weight in the filled states can be too high.", "The remaining notes are on the crystal's structure and ground state.", "The gap of a halide in r²SCAN is typically 25 to 35% too narrow, by our tests."], "structure": {"cell": {"a": 6.68, "c": 18.398}, "sites": [["K", "3a", 0, 0, 0], ["Li", "3a", 0, 0, 0.2056], ["Li", "3a", 0, 0, 0.717], ["Sc", "3a", 0, 0, 0.5209], ["Cl", "9b", 0.0063, 0.3486, 0.1179], ["Cl", "9b", 0.0888, 0.7406, 0.2742]], "relaxed_in": "r²SCAN", "starting_structure": "a calculated one from the Alexandria database"}, "values": {"filled_shells": {"K 3p": {"electrons_per_atom": 6.0, "centre_eV": -10.92, "lower_mark_eV": -11.0, "upper_mark_eV": -10.9}, "Sc 3d": {"electrons_per_atom": 1.5, "centre_eV": null, "lower_mark_eV": null, "upper_mark_eV": -0.9}, "Cl 3p": {"electrons_per_atom": 5.6, "centre_eV": -1.14, "lower_mark_eV": -2.3, "upper_mark_eV": -0.2}}, "shares_within_0.3_eV_of_the_valence_band_top_percent": {"Cl 3p": 99, "Sc 3d": 1, "the rest": 1}, "shares_within_0.3_eV_of_the_conduction_band_bottom_percent": {"Sc 3d": 88, "Cl 3p": 8, "the rest": 4}, "shares_of_the_highest_filled_state_percent": {"Cl 3p": 99, "the rest": 1}, "shares_of_the_lowest_empty_state_percent": {"Sc 3d": 88, "Cl 3p": 7, "the rest": 5}}, "ground_state": {"method": "r²SCAN", "program": "our DFT code", "energy_above_hull_meV_per_atom": 36, "magnetic_order": "none"}, "notes_on_the_results": {"notes": ["Part of Sc 3d lies far down, among the s bands, which pull its lower mark down to −10.3 eV, and can pull its centre too, which comes out at −2.28 eV, so neither is given as a value.", "The highest energy at which K 3p holds most of the states is −10.88 eV, and the next band begins 8.10 eV above that."]}, "run_times": {"this_property": ["Our DFT code, r²SCAN single point with density of states (10 atoms, 5×5×5 k-mesh, 10×10×10 k-mesh for the density of states): 21 s on 16 vCPUs (Intel Xeon)."]}}